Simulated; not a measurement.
{"title": "A matched pair for the selective deposition of Mo: MoCp₂H₂, with no inhibitor, on Mo(110) and on hydroxylated Si₃N₄", "precursor": "MoCp₂H₂ [bis(cyclopentadienyl)dihydridomolybdenum]", "co-reactant": "H₂ [hydrogen]", "series": ["Selective deposition: each precursor, with no inhibitor, on two surfaces. The first is bare Mo(110), and the second is β-Si₃N₄(0001) with 6.0 OH and 6.0 NH per nm²", "Selective deposition: MoCp₂H₂ [bis(cyclopentadienyl)dihydridomolybdenum], with no inhibitor, on two surfaces. The first is bare Mo(110), and the second is each member in turn"], "method": "Plane-wave PAW DFT, on periodic slabs. Learned potentials quenched any glass and proposed the poses and paths, and r²SCAN+rVV10 refined the lowest, so it gives the structures, bond lengths and charges. The other functionals' energies are single points on those structures, with hybrids only where the slab has a gap. A lower pose or path may exist, and only a few sorts of first reaction were searched.", "known_errors": "Such calculations failed our test of whether they predict a measured selectivity. A kinetic rule, which we fixed beforehand, turned their energies into a call of growth on one surface, on the other, or with no selectivity. It was right for 22 of 50 published cases (44%), where always saying “no selectivity” is right for 25. Of the 25 selective cases it got 6 and had 3 backwards, and it called 9 of the other 25 selective. Where all the functionals agreed it was right for 19 of 38. On 24 further cases it got 11, as does that same guess. This tests the slabs, the energies and that rule together, and says nothing of any one energy's accuracy. The simpler comparisons of rates that are given here weren't tested themselves, and neither they nor the methods' agreement should be read as a forecast of whether or where a film grows. Each surface is one small, ideal patch, which is taken to stay as it is. A rate is that of the most reactive site that was found, however scarce, so a face with few such sites can seem as reactive as one with many. Steps, grain boundaries, dirt, later reactions, the precursor's decomposition in the gas and the growth of nuclei are left out, so a ratio of first steps' rates isn't a film's selectivity. This method's transition states missed our check against measurements: r²SCAN+rVV10 put 18 of 19, mostly of small molecules on silicon and metals, lower against the gas than experiments do, and was off by 0.38 eV on average (76% of their mean size, or 3.7 decades in a rate at 250 °C), and rev-vdW-DF2 by 0.30 eV (59%). A second check judged r²SCAN+rVV10's mean errors by pass marks that we fixed beforehand. Its measurements are mostly of small molecules, and its desorptions mostly of weakly bound ones, near 200 K. The 55 free-energy barriers to desorption from metals were 22% off, mostly too high, which passes, but is no better than guessing one value for all (rev-vdW-DF2 was 30% off, mostly too low, and misses). Without Au and Ag r²SCAN+rVV10's error is 32%, which would miss. The 31 on bare oxides and graphite were 18% off, which passes (rev-vdW-DF2 was 29% off, and misses). The 20 prefactors of desorption were 1.5 decades off, mostly too high, which only just passes, but is no better than guessing one value for all. The 16 free-energy barriers to a first reaction on metals were 26% off, mostly too low, which misses (rev-vdW-DF2 was 26% off, mostly too low, and misses). The 14 free-energy barriers to a layer's decomposition on metals were 51% off, mostly too high, which misses, and is no better than guessing one value for all (rev-vdW-DF2 was 50% off, and misses). The worst was four times too high, in a perfect layer that left its fragments no free site, and 3 more layers gave no value. The 10 chances that a precursor reacts at a collision were 4.2 decades off, too high in 8, which misses, and is no better than guessing one value for all (rev-vdW-DF2 was 4.0 decades off, too high in 8, and misses). About half of those references are our estimates from the dose that saturates a face, whereas the calculation is for its best site. The 12 chances that H₂ or CH₄ reacts at a collision with a metal were 1.6 decades off, too high in 12, which passes (rev-vdW-DF2 was 1.0 decades off, too high in 10, and passes). The 43 full layers' densities were 27% off, which misses. On metals the outcome was right for 42 of 43 molecules that react on heating, and 18 of 27 that leave whole, which misses. Another 5 of its slowest cases hadn't ended. No rate was checked for a precursor of Mo, Ru or Hf, on a native oxide, or for any precursor on a layer. The hydroxylated Si₃N₄ slab isn't in its lowest form. The values here count from the slab as it was prepared, unless they say otherwise.", "definitions": "Energies are electronic ones, in eV, with no zero-point term. A binding energy, a top and a reaction energy count from the surface and the molecule apart, and are negative where they lie lower. A reaction's top is its highest saddle, or what stands in for one, and its products may lie higher still. Its barrier is that top above the whole molecule's bound state, as it's given. No barrier was searched between that state and the gas or a path's start, so the desorption barrier is taken as the binding's size. A reaction's values are those of the site where its path was followed, and its product may lie lower at another. A table of the fastest reaction's rates takes each method's own fastest at each temperature. A star marks what is bound to the surface, and ·H a molecule or ligand that has taken up a hydrogen.", "rates": {"about": "Rates are by transition-state theory, from each named method's energies on r²SCAN+rVV10's structures, with a value for each temperature. The spread is the range of the methods' logarithms. rev-vdW-DF2 and optB88-vdW are close kin, so their agreement shows little. Gases are ideal, with their translation, rigid rotation, symmetry number and spin. Calculated vibrations are r²SCAN+rVV10's harmonic ones, of the whole molecule and of the surface's light atoms that it engages. A small imaginary one counts as real, and any under 50 cm⁻¹ is raised to that. Estimated vibrations come from a rule of ours, which turns a gas's rigid motions into soft vibrations and is fitted to calculated ones, so their prefactors are only typical ones. On 919 calculated states, most of them outside that fit, it misses the free energy's thermal part by 12% on average (about 13-fold in a rate at 280 °C), and by far more with bulky ligands, so it's shifted to match a like calculated state where there is one. Where H₂ meets a precursor's fragment, the estimate for a top or an added product is instead the median of the like calculated ones, which misses those by 7% on average. Every site is taken to cover 0.2 nm², to match the calculated one, to ignore its neighbours and to trap each molecule that strikes it while it's empty. Desorption follows from that by detailed balance. “At once” marks a constant over kT/h, about 10¹³ s⁻¹, where this theory fails and no spread is given. A reaction's rate is how fast an unreacted site is converted for good, if that were its only reaction. A product can fall back until its by-product leaves, or until a further step uses it up, which is assumed to take a second. Only the time that a site spends unreacted is counted, so a rate can exceed that step's. An H atom that splits off an arriving molecule on a metal is assumed not to return. The rate includes the wait for a molecule, so it can't exceed the collisions, and methods that all reach that limit may still differ on the barrier. Tunnelling, other conformers and a weakly bound molecule's free gliding are left out, so the spread isn't the whole error. These are single steps on an ideal face, and not rates of growth.", "celsius": [150, 250, 350], "pressures_Pa": {"precursor": 10, "co-reactant": 100}}, "surfaces": {"Mo(110)": {"is": "bare Mo(110)", "work_function_eV": {"r²SCAN+rVV10": 4.74}}, "hydroxylated Si₃N₄": {"is": "β-Si₃N₄(0001) with 6.0 OH and 6.0 NH per nm²", "note": "The crystal's own narrow channels run straight through the slab, to its held back. Its lowest empty level lies at its back.", "slab's_band_edges_from_the_vacuum_eV": {"r²SCAN+rVV10": {"highest_filled": -6.61, "lowest_empty": -1.92}, "HSE06-D3(BJ)": {"highest_filled": -7.25, "lowest_empty": -2.17}}}}, "precursor_on_the_clean_surfaces": {"Mo(110)": {"cell": "1.12 nm², 64 atoms before the gas, 3×3 k-points and 510 eV", "doubts": ["Some of these results are doubtful; see the notes after them."], "whole_molecule": {"held_by": "4 bonds between its Mo and the face's Mo, 7 bonds between its C and the face's Mo and 2 bonds between its H and the face's Mo", "shortest_distances_Å": {"its Mo to the face's Mo": 2.64, "its C to the face's Mo": 2.18, "its H to the face's Mo": 1.93}, "its_most_stretched_bond": "Mo–C, by 85%", "bader_charge_of_the_bound_molecule_e": -1.65, "binding_energy_eV": {"r²SCAN+rVV10": -3.6, "rev-vdW-DF2": -3.22, "optB88-vdW": -3.04, "spread": "0.56 eV (16%)"}, "vibrations": "calculated", "desorption": {"log10_prefactor_per_second_at_250_C": 18.3, "log10_rate_constant_per_second": {"r²SCAN+rVV10": [-25.8, -17.3, -11.6], "rev-vdW-DF2": [-21.2, -13.6, -8.5], "optB88-vdW": [-19.2, -12.0, -7.1], "spread": [6.6, 5.3, 4.5]}}}, "fastest_reaction_by_r²SCAN+rVV10_at_250_C": {"equation": "MoCp₂H₂ → MoH(C₅H₅)₂* + H*", "doubts": ["Some of these results are doubtful; see the notes after them."], "sort": "scission of its Mo–H bond", "lengths_at_its_top_Å": {"Mo–H, parting": 1.85}, "bader_charge_of_the_gas's_atoms_at_its_end_e": -1.76, "top_eV": {"r²SCAN+rVV10": -3.27, "rev-vdW-DF2": -2.91, "optB88-vdW": -2.75, "spread": "0.52 eV (16%)"}, "reaction_energy_eV": {"r²SCAN+rVV10": -4.38, "rev-vdW-DF2": -3.92, "optB88-vdW": -3.73, "spread": "0.65 eV (15%)"}, "vibrations": "calculated", "log10_prefactor_per_second_at_250_C": 12.9, "notes_on_the_results": {"doubts": ["Another proposed path, which might be lower, came to nothing in DFT.", "Its saddle is very loose, or another motion's."]}}, "log10_rate_of_the_fastest_reaction_per_site_per_second": {"r²SCAN+rVV10": [4.2, 4.2, 4.1], "rev-vdW-DF2": [4.2, 4.2, 4.1], "optB88-vdW": [4.2, 4.2, 4.1], "spread": [0.0, 0.0, 0.0]}, "other_reactions": [{"equation": "MoCp₂H₂ → C₁₀H₁₁Mo* + H*, by C–H scission", "r²SCAN+rVV10": {"top_eV": -3.1, "reaction_energy_eV": -3.77}}], "notes_on_the_results": {"doubts": ["The bound molecule has a bond far longer than in the gas (Mo–C, by 85%), so it's only loosely called whole. Its binding, and the barriers that count from it, are those of a molecule that has already opened or partly come apart."]}}, "hydroxylated Si₃N₄": {"cell": "1.50 nm², 150 atoms before the gas, 1×1 k-points and 540 eV", "whole_molecule": {"held_by": "2 dihydrogen bonds between its H and the face's H", "shortest_distances_Å": {"its H to the face's H": 1.61}, "bader_charge_of_the_bound_molecule_e": 0.09, "binding_energy_eV": {"r²SCAN+rVV10": -0.86, "rev-vdW-DF2": -0.74, "optB88-vdW": -0.96, "HSE06-D3(BJ)": -0.93, "ωB97M-V": -0.96, "spread": "0.22 eV (26%)"}, "vibrations": "calculated", "desorption": {"log10_prefactor_per_second_at_250_C": 17.2, "log10_rate_constant_per_second": {"r²SCAN+rVV10": [8.5, 10.2, 11.3], "rev-vdW-DF2": [9.9, 11.4, 12.3], "optB88-vdW": [7.3, 9.2, 10.5], "HSE06-D3(BJ)": [7.7, 9.5, 10.7], "ωB97M-V": [7.3, 9.2, 10.5], "spread": [2.6, 2.2, 1.8]}}}, "fastest_reaction_by_r²SCAN+rVV10_at_250_C": {"equation": "O–H* + MoCp₂H₂ → O–MoH(C₅H₅)₂* + H₂", "sort": "exchange of its H with the face's O–H", "lengths_at_its_top_Å": {"O–H, parting": 1.84, "Mo–H, parting": 2.29, "H–H, forming": 0.78, "Mo–O, forming": 2.83}, "top_eV": {"r²SCAN+rVV10": 0.86, "rev-vdW-DF2": 0.81, "optB88-vdW": 0.56, "HSE06-D3(BJ)": 0.89, "ωB97M-V": 0.93, "spread": "0.37 eV (43%)"}, "reaction_energy_with_the_by_product_in_the_gas_eV": {"r²SCAN+rVV10": -0.48, "rev-vdW-DF2": -0.43, "optB88-vdW": -0.72, "HSE06-D3(BJ)": -0.42, "ωB97M-V": -0.52, "spread": "0.30 eV (62%)"}, "desorption_barrier_of_the_by_product_eV": {"r²SCAN+rVV10": 0.07, "rev-vdW-DF2": 0.07, "optB88-vdW": 0.1, "HSE06-D3(BJ)": 0.09, "ωB97M-V": 0.09, "spread": "0.03 eV"}, "vibrations": "calculated and estimated", "log10_prefactor_per_second_at_250_C": 13.2}, "log10_rate_of_the_fastest_reaction_per_site_per_second": {"r²SCAN+rVV10": [-10.7, -8.7, -7.3], "rev-vdW-DF2": [-10.0, -8.1, -6.8], "optB88-vdW": [-7.0, -5.7, -4.8], "HSE06-D3(BJ)": [-11.0, -8.9, -7.5], "ωB97M-V": [-11.4, -9.3, -7.8], "spread": [4.4, 3.6, 3.0]}, "other_reactions": [{"equation": "O–H* + MoCp₂H₂ → O–MoH₂(C₅H₅)* + CpH", "r²SCAN+rVV10": {"top_eV": 0.76, "reaction_energy_with_the_by_product_in_the_gas_eV": 1.13}}]}}, "co_reactant_on_the_clean_surface": {"Mo(110)": {"cell": "1.12 nm², 64 atoms before the gas, 3×3 k-points and 510 eV", "whole_molecule": {"held_by": "2 bonds between its H and the face's Mo", "shortest_distances_Å": {"its H to the face's Mo": 1.88}, "its_most_stretched_bond": "H–H, by 17%", "bader_charge_of_the_bound_molecule_e": -0.17, "binding_energy_eV": {"r²SCAN+rVV10": -0.5, "rev-vdW-DF2": -0.4, "optB88-vdW": -0.35, "spread": "0.15 eV (30%)"}, "vibrations": "calculated", "desorption": {"log10_prefactor_per_second_at_250_C": 14.5, "log10_rate_constant_per_second": {"r²SCAN+rVV10": [9.2, 10.2, 10.9], "rev-vdW-DF2": [10.3, 11.1, 11.7], "optB88-vdW": [10.9, 11.6, 12.1], "spread": [1.7, 1.4, 1.2]}}}, "fastest_reaction_by_r²SCAN+rVV10_at_250_C": {"equation": "H₂ → H* + H*", "sort": "scission of its H–H bond", "lengths_at_its_top_Å": {"H–H, parting": 1.06}, "bader_charge_of_the_gas's_atoms_at_its_end_e": -0.98, "barrier_eV": {"r²SCAN+rVV10": 0.05, "rev-vdW-DF2": 0.07, "optB88-vdW": 0.08, "spread": "0.03 eV"}, "top_eV": {"r²SCAN+rVV10": -0.45, "rev-vdW-DF2": -0.34, "optB88-vdW": -0.27, "spread": "0.18 eV (40%)"}, "reaction_energy_eV": {"r²SCAN+rVV10": -1.62, "rev-vdW-DF2": -1.41, "optB88-vdW": -1.33, "spread": "0.29 eV (18%)"}, "vibrations": "calculated"}, "log10_rate_of_the_fastest_reaction_per_site_per_second": {"r²SCAN+rVV10": [6.3, 6.2, 6.2], "rev-vdW-DF2": [6.3, 6.2, 6.1], "optB88-vdW": [6.2, 6.2, 6.1], "spread": [0.1, 0.0, 0.1]}}}, "co_reactant_on_what_the_precursor_leaves_at_250_C": {"hydroxylated Si₃N₄": {"the_fragment": "It's the product of O–H* + MoCp₂H₂ → O–MoH(C₅H₅)₂* + H₂. The fragment is taken as given. By r²SCAN+rVV10 at 250 °C and 10 Pa it forms at 10^-8.7 s⁻¹ for each site. An atom that is called the face's may be the fragment's.", "cell": "1.50 nm², 171 atoms before the gas, 1×1 k-points and 540 eV", "whole_molecule": {"held_by": "no bond or hydrogen bond, going by distances", "shortest_distances_Å": {"its H to the face's H": 2.43}, "bader_charge_of_the_bound_molecule_e": 0.0, "binding_energy_eV": {"r²SCAN+rVV10": -0.07, "rev-vdW-DF2": -0.08, "optB88-vdW": -0.1, "HSE06-D3(BJ)": -0.09, "ωB97M-V": -0.09, "spread": "0.03 eV"}, "vibrations": "calculated", "desorption": {"log10_prefactor_per_second_at_250_C": 12.5, "log10_rate_constant_per_second": {"r²SCAN+rVV10": [12.7, 12.7, 12.7], "rev-vdW-DF2": [12.7, 12.6, 12.6], "optB88-vdW": [12.4, 12.4, 12.4], "HSE06-D3(BJ)": [12.5, 12.5, 12.5], "ωB97M-V": [12.5, 12.5, 12.5], "spread": [0.3, 0.3, 0.3]}}}, "fastest_reaction_by_r²SCAN+rVV10_at_250_C": {"equation": "MoH(C₅H₅)₂* + H₂ → MoH₂(C₅H₅)₂* + H*, with that H on an atom that held the fragment, and then MoC₁₀H₁₂ leaves to the gas", "doubts": ["Some of these results are doubtful; see the notes after them."], "sort": "scission of its H–H bond across the fragment's bond to the face", "lengths_at_its_top_Å": {"H–H, parting": 0.78, "H–O, forming": 1.84, "Mo–H, forming": 2.29}, "barrier_eV": {"r²SCAN+rVV10": 1.41, "rev-vdW-DF2": 1.31, "optB88-vdW": 1.38, "HSE06-D3(BJ)": 1.4, "ωB97M-V": 1.54, "spread": "0.23 eV (16%)"}, "top_eV": {"r²SCAN+rVV10": 1.34, "rev-vdW-DF2": 1.23, "optB88-vdW": 1.27, "HSE06-D3(BJ)": 1.31, "ωB97M-V": 1.45, "spread": "0.22 eV (16%)"}, "vibrations": "calculated", "log10_prefactor_per_second_at_250_C": 10.5, "notes_on_the_results": {"doubts": ["Its by-product was taken away and the rest relaxed. A short scan of any bond that held it met nothing harder than the reaction itself, but no saddle was searched for, so the rate is an upper limit."]}}, "log10_rate_of_the_fastest_reaction_per_site_per_second": {"r²SCAN+rVV10": [-12.8, -9.6, -7.4], "rev-vdW-DF2": [-11.5, -8.5, -6.5], "optB88-vdW": [-12.0, -8.9, -6.8], "HSE06-D3(BJ)": [-12.4, -9.3, -7.1], "ωB97M-V": [-14.0, -10.6, -8.2], "spread": [2.5, 2.1, 1.7]}, "other_reactions": [{"equation": "MoH(C₅H₅)₂* + H₂ → MoH₂(C₅H₅)* + CpH", "r²SCAN+rVV10": {"top_eV": 2.06}}]}}, "comparison": {"about": "These are calculated steps on ideal slabs, and no forecast of whether or where a film grows, even where the methods agree. A rule that we built on such steps called 22 of 50 published cases of selective deposition rightly (44%), where always saying “no selectivity” gets 25. What follows comes from the same states as the rates above. The precursor's uptake is how often an empty site gains it for at least a second. Where the bound molecule stays that long, every collision is assumed to count, less any that a calculated saddle before that state turns back. Otherwise it's the collisions times the chance of its likeliest reaction that leaves its central atom there. It has a range where a product can fall back or carry that atom off, or where the whole molecule, if it ignored its neighbours, would fill most sites but leaves within a second, as the further step that uses that state up takes a second or no time. Where r²SCAN+rVV10 has a by-product leave within that second, its calculated exit is the further step, and gives no range.", "log10_of_the_precursor's_uptake_on_Mo(110)_over_that_on_hydroxylated Si₃N₄": {"r²SCAN+rVV10": [14.9, 12.9, 11.4], "rev-vdW-DF2": [14.2, 12.3, 11.0], "optB88-vdW": [11.3, 9.9, 8.9], "spread": [3.6, 3.0, 2.5]}, "at_250_C": "By r²SCAN+rVV10, on Mo(110) the precursor binds by 3.6 eV and stays, and is assumed to be taken up at every collision, which is an upper limit, as any barrier on its way in is left out. On Mo(110) its bound state already has a bond far longer than in the gas, and so is partly reacted. On hydroxylated Si₃N₄ the precursor is taken up by reacting (O–H* + MoCp₂H₂ → O–MoH(C₅H₅)₂* + H₂), at about 10^-9 s⁻¹. Its calculated uptake is at least tenfold faster on Mo(110) by all 3 methods."}, "run_times": {"about": "Measured hours of all the calculations that this pair draws on, most of which other records share. A card is a GPU.", "programs": ["dft", "dft", "PET-MAD-S 1.6.0", "dft-python", "simple-dftd3 1.7"], "r²SCAN+rVV10": {"core_hours": 956.12}, "rev-vdW-DF2": {"core_hours": 64.9}, "optB88-vdW": {"core_hours": 45.76}, "HSE06-D3(BJ)": {"core_hours": 63.8, "card_hours": 0.01}, "ωB97M-V": {"core_hours": 210.18, "card_hours": 0.01}, "searches, and other runs": {"core_hours": 421.32, "card_hours": 0.36}}}